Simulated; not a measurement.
{"formula": "Ba4Nb3VO12", "space_group": "Im-3m", "property": "magnetic moments under pressure", "method": {"name": "r²SCAN+U (U = 1 eV on V), from cells of slightly less and more volume with the shape and atoms relaxed, at 0 K", "program": "dft", "known_error": "In our tests of r²SCAN on three strongly magnetic metals, the net moment's fall with pressure was within 12% of the measured one in two of them, but three times too small in YFe₂, and in 29 crystals whose d ln m/d ln V was 1 or more, another meta-GGA found no magnetic order in half, and typically differed by a factor of two in the rest."}, "notes": ["The remaining notes are on the crystal's structure and ground state.", "r²SCAN+U can choose the wrong magnetic order, or give one to a crystal that really has none."], "caution": "The crystal's structure or ground state is in some doubt; see the notes after the results.", "values": {"log_moment_slope_with_log_volume": 1.56, "hydrostatic_bulk_modulus_GPa": 158}, "structure": {"cell": {"a": 8.178}, "sites": [["Ba", "8c", 0.25, 0.25, 0.25], ["Nb", "6b", 0, 0.5, 0.5], ["V", "2a", 0, 0, 0], ["O", "12d", 0.25, 0, 0.5], ["O", "12e", 0.2583, 0, 0]], "relaxed_in": "r²SCAN+U (U = 1 eV on V)", "starting_structure": "a calculated one from the Alexandria database"}, "ground_state": {"method": "r²SCAN+U", "program": "dft", "energy_above_hull_meV_per_atom": 15, "magnetic_order": "ferromagnetic", "kind_of_order_is_decided_in_this_method": false}, "notes_on_the_results": {"notes": ["With 2% less and more volume (steps of 0.02 in ln V), and the shape and atoms relaxed, in the same magnetic order, the pressure changes by +3.31 and −3.00 GPa, which is a bulk modulus of 158 GPa.", "The integral of the spin density's size, which is 0.16 μB per atom, changes by −3.14% when squeezed and by +3.08% when stretched, so d ln m/d ln V is 1.56. The net moment doesn't change.", "The remaining notes are on the crystal's structure and ground state.", "The magnetic order is undecided, since the lowest states are too close to rank with confidence.", "The V ions lie on a symmetry axis and, by a rough count from the net moment, may have their d level partly filled. Uniform strains that split it led to no clearly lower state, but no run started from a Jahn–Teller distortion that alternates from ion to ion. So r²SCAN+U could have missed a gap that needs such a distortion, or an order of the orbitals or charges.", "The crystal comes out as a metal with its U, which suits insulators: a U favours moments, and an order of charges or orbitals that would open a gap can be missed."]}, "run_times": {"this_property": ["r²SCAN+U relaxation in a fixed cell, 3 runs (20 atoms, 7×7×7 k-mesh, spin-polarised): from 17 s (2 steps) to 23 s (3 steps) on 16 vCPUs (AMD EPYC), summing to 59 s."]}}